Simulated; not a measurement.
{"reaction": "SnCl3(OEt) → SnCl3(OH) + C2H4", "what": "Loss of an alkene from OEt in trichloro(ethoxo)tin, in the gas", "ligands": {"OEt": "ethoxo", "OH": "hydroxo"}, "about": "Each species is calculated as one uncharged molecule in vacuum, in its lowest form found, whatever its form in a real solid, liquid or vapour. Molecules are chosen to fill series, and some have never been made.", "series": ["Loss of an alkene from OEt in MCl3(OEt), in the gas", "Loss of an alkene from X in SnCl3X, in the gas", "Loss of an alkene from OEt in Sn(OEt)Z3, in the gas"], "method": {"program": "The DFT code, in Gaussian basis sets, with all electrons and scalar relativity (X2C).", "structures": "Shapes, conformers and spins were searched with the learned potential OrbMol-v2. The lowest few of each spin were then relaxed in PBE0-D3(BJ), which also gave the harmonic vibrations. That used x2c-TZVPPall on C and H, and the energies' basis on other atoms.", "energies": "Single points on those structures, each with a search for lower electronic states, in x2c-TZVPPall (quadruple zeta from K on) with added diffuse functions, and with no counterpoise correction. Open shells are unrestricted, and so is a singlet where that lowers it. Each species has the spin that is lowest in ωB97M-V, which is the main method. ωB97M(2) is a double hybrid.", "CCSD(T)": "On restricted Hartree–Fock orbitals, in x2c-TZVPPall, plus MP2's change on going to x2c-QZVPPall with added diffuse functions. Hf to Hg instead have cc-pwCVTZ-PP and cc-pwCVQZ-PP, with core potentials. The valence is correlated, with any shells just under it, and the rest is frozen. It isn't extrapolated to a complete basis.", "thermal_terms": "An ideal gas at 1 bar, of rigid rotors with PBE0-D3(BJ)'s unscaled harmonic vibrations. The entropy of modes under about 100 cm⁻¹ is damped by Grimme's formula. Only one conformer counts, so entropies and free energies of floppy molecules are rough. All the methods share these terms, and the spin–orbit shift.", "charges_and_bond_orders": "Intrinsic charges and spin populations come from the DFT code's own form of intrinsic atomic orbitals, and bond orders are Wiberg–Mayer indices in similar orbitals.", "spin_orbit_coupling": "Its shift is that of self-consistent two-component PBE0, in a triple-zeta basis with spin–orbit core potentials on heavy atoms. A light degenerate radical has its first-order lowering instead, and a free F, Cl or Br atom has its hydride's shift plus that lowering (an atom's from the DFT code's built-in PBE atom)."}, "check_against_measurements": "This kind of step is unchecked, as the check had no such case. On 16 measured enthalpies of reductive elimination (of H2, CH4, SiH4 or a halogen, mostly from groups 13 and 14), ωB97M-V is off by a mean of 11 kJ/mol (3.7%), and passes the marks that were set beforehand.", "check_of_the_search": "Of 139 random reactions that were searched again, with 2.5 times the effort and other random starts, 0 of 263 species and 2 of 32 saddles came out over 4 kJ/mol lower. The largest fall in a barrier was 41 kJ/mol (13%). The reaction enthalpies moved by a mean of 0.1 kJ/mol (0.04%). That leaves out 1 whose repeat hadn't ended.", "products_less_reactants": {"enthalpy_at_298_K_kJ_per_mol": {"ωB97M-V": 59.2, "PBE0-D3(BJ)": 71.6, "r²SCAN-D4": 65.7, "ωB97M(2)": 61.0, "CCSD(T)": 55.8}, "agreement": "The 5 values agree on its sign. They span 16 kJ/mol, or 27% of ωB97M-V's.", "its_parts_kJ_per_mol": {"ωB97M-V electronic energy": 71.3, "spin–orbit shift": 0.0, "PBE0-D3(BJ) zero-point energy": -16.3, "heating to 298 K": 4.1}, "PBE0-D3(BJ)_entropy_at_298_K_J_per_mol_K": 171, "ωB97M-V_Gibbs_energy_at_1_bar_kJ_per_mol": {"298 K": 8, "500 K": -28, "700 K": -64}, "D3(BJ)_dispersion's_part_of_PBE0's_value_kJ_per_mol": 11.5}, "barrier": {"path": "One step, in the reactant's spin, in which a hydrogen moves from the alkyl group's second carbon to the ligand's donor atom, whose bond to that group breaks. No other mechanism was searched, and one may be faster.", "search": "It's the lowest found in 16 tries with the learned potential OrbMol-v2, refined in PBE0-D3(BJ). It was followed downhill to both sides in PBE0-D3(BJ) too.", "check_against_measurements": "This kind of step is unchecked, as the check had no such case. A check on 9 measured activation energies (of β-hydride elimination from alkyls of B, Al and Ga, and of the decay of SiH4, Si2H6 and GeH4) missed its marks, as only 5 gave a saddle in PBE0. With ωB97M-V added for such saddles, 9 of the same cases give one, and ωB97M-V is off by a mean of 10 kJ/mol (6.3%), and most on Si2H6, whose saddle lies under its products. Its changes between like molecules are 83% off, and too few are clear for a verdict.", "from_the_separate_reactants_to_the_saddle_without_tunnelling": {"enthalpy_at_298_K_kJ_per_mol": {"ωB97M-V": 244.1, "PBE0-D3(BJ)": 237.7, "r²SCAN-D4": 221.5, "ωB97M(2)": 242.3, "CCSD(T)": 245.3}, "agreement": "The 5 values agree on its sign. They span 24 kJ/mol, or 10% of ωB97M-V's.", "its_parts_kJ_per_mol": {"ωB97M-V electronic energy": 265.7, "spin–orbit shift": 0.0, "PBE0-D3(BJ) zero-point energy": -23.0, "heating to 298 K": 1.4}, "PBE0-D3(BJ)_entropy_at_298_K_J_per_mol_K": 21, "ωB97M-V_Gibbs_energy_at_1_bar_kJ_per_mol": {"298 K": 238, "500 K": 234, "700 K": 230}, "D3(BJ)_dispersion's_part_of_PBE0's_value_kJ_per_mol": 4.0}, "saddle_in_PBE0-D3(BJ)": {"imaginary_wavenumber_cm⁻¹": 1667, "breaking": [{"bond": "C–H", "length_Å": 1.341, "order": 0.43}, {"bond": "O–C", "length_Å": 1.958, "order": 0.41}], "forming": [{"bond": "O–H", "length_Å": 1.297, "order": 0.35}], "moving_hydrogen's_intrinsic_charge_e": 0.35, "centre's_intrinsic_charge_e": 1.41, "atoms_Å": "Sn 0.000 0.000 0.000; Cl 0.865 2.003 -0.765; Cl -1.638 -0.652 -1.493; Cl -1.017 0.372 2.037; C 3.263 -2.786 0.583; C 3.203 -1.852 -0.455; O 1.426 -1.294 0.147; H 3.875 -2.565 1.449; H 3.093 -3.831 0.355; H 2.065 -2.221 0.791; H 2.891 -2.139 -1.451; H 3.663 -0.878 -0.364"}}, "rates": {"method": "Transition-state theory for this one path, with no tunnelling or recrossing. It's capped where the step or its reverse would outrun the collisions of hard spheres 5 Å across. It's the forward rate alone, in the high-pressure limit, so a small molecule at a reactor's pressure can be far slower, and a surface far faster. The rates aren't checked against measurements, and an error of 10 kJ/mol changes one 8-fold at 300 °C. The methods share their entropies, whose error can be tenfold too, and isn't in the spread.", "200 °C": {"log10_of_the_rate_per_s": {"ωB97M-V": -12.9, "PBE0-D3(BJ)": -12.2, "r²SCAN-D4": -10.4, "ωB97M(2)": -12.7, "CCSD(T)": -13.0}, "spread_across_methods_in_powers_of_ten": 2.6, "in_ωB97M-V": {"set_by": "the saddle", "ΔH_kJ_per_mol": 245, "log10_of_the_prefactor_of_exp(−ΔH/RT)_per_s": 14.2}}, "300 °C": {"log10_of_the_rate_per_s": {"ωB97M-V": -8.1, "PBE0-D3(BJ)": -7.5, "r²SCAN-D4": -6.0, "ωB97M(2)": -7.9, "CCSD(T)": -8.2}, "spread_across_methods_in_powers_of_ten": 2.2, "in_ωB97M-V": {"set_by": "the saddle", "ΔH_kJ_per_mol": 246, "log10_of_the_prefactor_of_exp(−ΔH/RT)_per_s": 14.3}}, "400 °C": {"log10_of_the_rate_per_s": {"ωB97M-V": -4.7, "PBE0-D3(BJ)": -4.2, "r²SCAN-D4": -3.0, "ωB97M(2)": -4.6, "CCSD(T)": -4.8}, "spread_across_methods_in_powers_of_ten": 1.9, "in_ωB97M-V": {"set_by": "the saddle", "ΔH_kJ_per_mol": 246, "log10_of_the_prefactor_of_exp(−ΔH/RT)_per_s": 14.4}}}, "species": [{"species": "SnCl3(OEt)", "name": "trichloro(ethoxo)tin", "formula": "C2H5Cl3OSn", "spin": "singlet", "starts_relaxed": {"by the learned potential": 24, "by DFT, until clearly higher": 3}, "in_PBE0-D3(BJ)": {"bonds_to_the_centre": [{"ligand": "Cl", "count": 1, "distances_Å": {"Sn–Cl": 2.288}, "bond_order": 0.87, "relaxed_force_constant_N_per_m": 252, "ligand's_intrinsic_charge_e": -0.33}, {"ligand": "Cl", "count": 2, "distances_Å": {"Sn–Cl": 2.299}, "bond_order": 0.83, "relaxed_force_constant_N_per_m": 239, "ligand's_intrinsic_charge_e": -0.35}, {"ligand": "OEt", "count": 1, "distances_Å": {"Sn–O": 1.933}, "bond_order": 0.76, "relaxed_force_constant_N_per_m": 348, "ligand's_intrinsic_charge_e": -0.41}], "angles_degrees": {"Cl–Sn–Cl": [109, 111], "Cl–Sn–O": [107, 109, 112]}, "centre's_charge_e": {"intrinsic": 1.44, "Bader": 2.17}, "dipole_moment_D": 2.06, "highest_filled_level_eV": -8.65, "orbital_gap_eV": 5.97, "zero_point_energy_kJ_per_mol": 194.0, "entropy_at_298_K_J_per_mol_K": 442, "strongest_harmonic_infrared_bands_[cm⁻¹,km/mol]": [[392, 69], [401, 67], [1097, 118], [1119, 65], [3032, 48]], "atoms_Å": "Sn 0.000 0.000 0.000; Cl -1.381 -1.275 -1.304; Cl -0.357 -0.556 2.202; Cl 2.209 -0.395 -0.520; C 1.023 2.950 1.274; C 0.552 2.866 -0.157; O -0.423 1.851 -0.362; H 0.180 3.084 1.953; H 1.564 2.045 1.571; H 1.710 3.790 1.401; H 0.061 3.796 -0.454; H 1.403 2.715 -0.832"}}, {"species": "SnCl3(OH)", "name": "trichloro(hydroxo)tin", "formula": "HCl3OSn", "spin": "singlet", "starts_relaxed": {"by the learned potential": 24, "by DFT, until clearly higher": 4}, "in_PBE0-D3(BJ)": {"bonds_to_the_centre": [{"ligand": "Cl", "count": 3, "distances_Å": {"Sn–Cl": 2.291}, "bond_order": 0.85, "relaxed_force_constant_N_per_m": 212, "ligand's_intrinsic_charge_e": -0.34}, {"ligand": "OH", "count": 1, "distances_Å": {"Sn–O": 1.935}, "bond_order": 0.76, "relaxed_force_constant_N_per_m": 361, "ligand's_intrinsic_charge_e": -0.44}], "angles_degrees": {"Cl–Sn–Cl": [109, 110, 111], "Cl–Sn–O": [109, 110]}, "centre's_charge_e": {"intrinsic": 1.46, "Bader": 2.18}, "dipole_moment_D": 1.3, "highest_filled_level_eV": -9.65, "orbital_gap_eV": 6.81, "zero_point_energy_kJ_per_mol": 43.5, "entropy_at_298_K_J_per_mol_K": 394, "strongest_harmonic_infrared_bands_[cm⁻¹,km/mol]": [[120, 42], [402, 148], [656, 78], [885, 79], [3885, 104]], "atoms_Å": "Sn 0.000 0.000 0.000; Cl 0.208 -1.450 -1.761; Cl -0.083 2.139 -0.809; Cl -1.902 -0.489 1.197; O 1.534 -0.162 1.168; H 1.301 -0.524 2.027"}}, {"species": "C2H4", "name": "ethylene", "formula": "C2H4", "smiles": "C=C", "spin": "singlet"}], "run_times": ["search over shapes, conformers and spins, with the learned potential OrbMol-v2, 3 runs (6 to 12 atoms): 14 to 63 s each on 4 vCPUs (AMD EPYC).", "PBE0-D3(BJ) relaxations and vibrations, in the DFT code (12 atoms): 230 s on 8 vCPUs (AMD EPYC).", "single points in four functionals, with PBE0's charges and bond orders, in the DFT code, 2 runs (12 atoms): 118 to 132 s each on 8 vCPUs (AMD EPYC).", "PBE0-D3(BJ) relaxations and vibrations, in the DFT code, 2 runs (6 atoms): 10 to 363 s each on 4 vCPUs (AMD EPYC).", "single points in four functionals, with PBE0's charges and bond orders, in the DFT code, 2 runs (6 atoms): 17 to 75 s each on 4 vCPUs (AMD EPYC).", "PBE0 single points without and with spin–orbit coupling, in the DFT code, 4 runs (6 to 12 atoms): 3 to 23 s each on 4 vCPUs (AMD EPYC).", "CCSD(T) in a triple-zeta basis, and MP2 in a quadruple-zeta one, in the DFT code, 2 runs (12 atoms): 154 to 163 s each on 16 vCPUs (AMD EPYC).", "CCSD(T) in a triple-zeta basis, and MP2 in a quadruple-zeta one, in the DFT code (6 atoms): 40 s on 8 vCPUs (AMD EPYC).", "CCSD(T) in a triple-zeta basis, and MP2 in a quadruple-zeta one, in the DFT code (6 atoms): 5 s on 4 vCPUs (AMD EPYC).", "search for the saddle point, with the learned potential OrbMol-v2 (12 atoms): 116 s on 4 vCPUs (AMD EPYC).", "PBE0-D3(BJ) saddle search and vibrations, in the DFT code (12 atoms): 542 s on 8 vCPUs (AMD EPYC)."]}